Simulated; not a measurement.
{"formula": "TbSF", "space_group": "P4/nmm", "property": "band gap", "method": {"name": "HSE06, without phonons or spin–orbit coupling", "program": "our DFT code", "known_error": "In our tests on six semiconductors with 4f electrons in the core, HSE06's gap was narrower than the measured one, mostly an edge of absorption, by 0.35 eV on average and by up to 0.6."}, "notes": ["Real 4f levels can lie within the gap, and absorb light below it.", "The remaining notes are on the crystal's structure and ground state.", "Tb is calculated as trivalent, with its 4f electrons held in the core, so their moment and levels are left out. Its PAW file is pslibrary's, regenerated with an added f projector that was set by agreement with VASP."], "caution": "The crystal's structure or ground state is in some doubt; see the notes after the results.", "values": {"band_gap_eV": 2.17, "gap_type": "direct", "valence_top_at": "Γ", "conduction_bottom_at": "Γ", "least_direct_gap_eV": 2.17}, "structure": {"origin_choice": 2, "cell": {"a": 3.791, "c": 6.813}, "sites": [["Tb", "2c", 0.25, 0.25, 0.2265], ["S", "2c", 0.25, 0.25, 0.6459], ["F", "2a", 0.75, 0.25, 0]], "relaxed_in": "r²SCAN", "starting_structure": "a measured one from the Crystallography Open Database"}, "ground_state": {"method": "r²SCAN", "program": "our DFT code", "energy_above_hull_meV_per_atom": 0, "band_gap_eV": 1.68, "magnetic_order_without_4f_moments": "none"}, "notes_on_the_results": {"notes": ["The remaining notes are on the crystal's structure and ground state.", "Learned potentials relaxed some other structures of this formula and put them higher, and DFT didn't calculate them, so one may still be lower."]}, "run_times": {"this_property": ["Our DFT code, HSE06 single point with band energies (6 atoms, 108 k-points, bands at 1 k-point): 20 s on 16 vCPUs (AMD EPYC)."]}}